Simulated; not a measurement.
{"formula": "(NH4)2RuCl6", "space_group": "Fm-3m", "property": "band gap", "method": {"name": "HSE06, without phonons or spin–orbit coupling", "program": "dft", "known_error": "In our one test on a magnet of a 4d or 5d metal HSE06's gap was about 2 eV wider than the measured one, and in 44 magnetic insulators of 3d metals it missed by 0.7 eV on average."}, "notes": ["The least direct gap is taken within one spin.", "HSE06's band edges were sought on its k-mesh, at points where the ground state's bands lie at or near their edges, and where its own levels pointed to a narrower gap. So a place that symmetry doesn't fix is usually taken from those bands, and is only rough.", "Coordinates of k are in the reciprocal axes of the conventional cell.", "The remaining notes are on the crystal's structure and ground state.", "r²SCAN+rVV10 can choose the wrong magnetic order, or give one to a crystal that really has none."], "caution": "The crystal's structure or ground state is in some doubt; see the notes after the results.", "structure": {"cell": {"a": 9.711}, "sites": [["N", "8c", 0.25, 0.25, 0.25], ["H", "32f", 0.3109, 0.3109, 0.3109], ["Ru", "4a", 0, 0, 0], ["Cl", "24e", 0.2404, 0, 0]], "relaxed_in": "r²SCAN+rVV10", "starting_structure": "a calculated one from the Open Quantum Materials Database"}, "values": {"band_gap_eV": 1.64, "gap_type": "indirect", "valence_top_at": "near k = (0.96, 0.5, 0.04)", "conduction_bottom_at": "Γ", "least_direct_gap_eV": 1.84, "least_direct_gap_at": "near k = (0.58, 0.29, 0.29)"}, "ground_state": {"method": "r²SCAN+rVV10", "program": "dft", "energy_above_hull_meV_per_atom": 0, "band_gap_eV": 0.26, "magnetic_order": "ferromagnetic"}, "notes_on_the_results": {"notes": ["Both edges belong to the minority spin.", "The remaining notes are on the crystal's structure and ground state.", "A distortion to a lower symmetry strains the crystal by up to 0.5% and shifts atoms by up to 0.01 Å, which is averaged out in the structure that is given.", "The ground state leaves out spin–orbit coupling, which is strong on Ru, and can change or remove the moments, and with them the order and any gap."]}, "run_times": {"this_property": ["HSE06 single point with band energies (17 atoms, 3×3×3 k-mesh, bands at 5 k-points, spin-polarised): 19 s on 16 vCPUs (AMD EPYC)."]}}